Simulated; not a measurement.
{"formula": "Sr3GaP3", "space_group": "Pnma", "property": "electric field gradients and quadrupole couplings", "method": {"name": "r²SCAN+rVV10", "program": "dft", "known_error": "In our tests on 74 crystals, 83 quadrupole couplings of various elements lay typically 10% from the measured ones, and within 25% four times in five, though small ones can be far off."}, "notes": ["The gradients are for atoms at rest. Vzz is the tensor's principal value of largest size. A coupling is the size of eQVzz/h, for the isotope's tabulated quadrupole moment Q (Stone, IAEA, INDC(NDS)-0833, 2021). A site's number counts its element's sites in the structure's order."], "caution": "Some of these results are doubtful; see the notes after them.", "values": {"sites": {"Sr1": {"Vzz_1e21_V_per_m2": 3.16, "asymmetry": 0.5, "isotope": "87Sr", "quadrupole_coupling_size_MHz": 23.3, "highest_NQR_line_MHz": 3.8}, "Sr2": {"Vzz_1e21_V_per_m2": 6.86, "asymmetry": 0.07, "isotope": "87Sr", "quadrupole_coupling_size_MHz": 50.6, "highest_NQR_line_MHz": 8.43}, "Sr3": {"Vzz_1e21_V_per_m2": 5.74, "asymmetry": 0.21, "isotope": "87Sr", "quadrupole_coupling_size_MHz": 42.3, "highest_NQR_line_MHz": 7.02}, "Ga": {"Vzz_1e21_V_per_m2": -3.81, "asymmetry": 0.54, "Vzz_axis": "at 26° to its shortest bond (to P)", "isotope": "69Ga", "quadrupole_coupling_size_MHz": 15.8, "highest_NQR_line_MHz": 8.25}, "P1": {"Vzz_1e21_V_per_m2": 7.02, "asymmetry": 0.99}, "P2": {"Vzz_1e21_V_per_m2": 8.11, "asymmetry": 0.37}, "P3": {"Vzz_1e21_V_per_m2": 7.45, "asymmetry": 0.13}}}, "structure": {"cell": {"a": 12.736, "b": 4.252, "c": 13.449}, "sites": [["Sr", "4c", 0.0787, 0.25, 0.1055], ["Sr", "4c", 0.2776, 0.25, 0.2941], ["Sr", "4c", 0.3646, 0.25, -0.001], ["Ga", "4c", 0.0583, 0.25, 0.7044], ["P", "4c", 0.0391, 0.25, 0.3451], ["P", "4c", 0.0897, 0.25, 0.8808], ["P", "4c", 0.2317, 0.25, 0.6267]], "relaxed_in": "r²SCAN+rVV10", "starting_structure": "a guess, made by putting other elements into another crystal's structure, and relaxing or resizing it with learned potentials"}, "ground_state": {"method": "r²SCAN+rVV10", "program": "dft", "energy_above_hull_meV_per_atom": 24, "magnetic_order": "none"}, "notes_on_the_results": {"notes": ["By Löwdin's projections, Ga's p orbital along the axis of Vzz holds 0.65 electrons, and the two across it 0.62 each on average. These counts move charge from anions to cations, so they compare only between sites with like neighbours, and to about 0.03 electron. In our tests an imbalance of under 0.2 electron followed the gradient poorly.", "Where the asymmetry is near 1, Vzz's sign and axis say little.", "The remaining notes are on the crystal's structure and ground state.", "The crystal lies 24 meV per atom above another structure of this formula, a measured one (COD 1540505) in space group Cmce.", "At its size, the gap in r²SCAN+rVV10 is typically 20 to 40% too narrow, by our tests, and can be under half the real one."]}, "run_times": {"this_property": ["r²SCAN+rVV10 single point with electric field gradients (28 atoms, 48 k-points): 18 s on 16 vCPUs (AMD EPYC).", "r²SCAN+rVV10 single point (28 atoms, 48 k-points): 28 s on 16 vCPUs (AMD EPYC).", "Together these used 12 vCPU-minutes."]}}